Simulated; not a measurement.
{"formula": "C18H28Br2", "space_group": "P-1", "property": "band gap", "method": {"name": "HSE06, without phonons or spin–orbit coupling, but for the values that name the coupling", "program": "dft", "known_error": "In our tests on crystals of molecules or rare-gas atoms, HSE06's gap was 2 to 4.6 eV narrower than our G₀W₀'s and 3.8 narrower than one measured band gap, though 0.3 above one edge of absorption."}, "notes": ["Coordinates of k are in the reciprocal axes of the conventional cell."], "values": {"band_gap_eV": 5.02, "gap_type": "indirect, but nearly direct", "valence_top_at": "zone-boundary point k = (0, 0.5, 0)", "conduction_bottom_at": "Γ", "least_direct_gap_eV": 5.04, "least_direct_gap_at": "Γ", "band_gap_with_spin_orbit_eV": 5.01}, "structure": {"cell": {"a": 6.643, "b": 7.604, "c": 9.659, "alpha": 108.95, "beta": 99.37, "gamma": 108.21}, "sites": [["C", "2i", 0.0329, 0.0358, 0.3043], ["C", "2i", 0.0439, 0.5096, 0.8697], ["C", "2i", 0.1427, 0.0593, 0.8501], ["C", "2i", 0.1708, 0.5978, 0.1358], ["C", "2i", 0.2215, 0.6105, 0.0038], ["C", "2i", 0.2642, 0.1543, 0.3035], ["C", "2i", 0.3714, 0.1685, 0.84], ["C", "2i", 0.4345, 0.2324, 0.4582], ["C", "2i", 0.4526, 0.7248, 0.0053], ["H", "2i", 0.017, 0.8647, 0.6103], ["H", "2i", 0.0387, 0.9164, 0.3431], ["H", "2i", 0.0984, 0.1657, 0.9345], ["H", "2i", 0.1462, 0.9425, 0.8926], ["H", "2i", 0.2633, 0.2808, 0.2725], ["H", "2i", 0.3, 0.6729, 0.2443], ["H", "2i", 0.31, 0.0569, 0.2136], ["H", "2i", 0.3617, 0.2777, 0.7904], ["H", "2i", 0.3997, 0.3412, 0.5469], ["H", "2i", 0.4167, 0.0592, 0.759], ["H", "2i", 0.3966, 0.6938, 0.5433], ["H", "2i", 0.4287, 0.1077, 0.4927], ["H", "2i", 0.4464, 0.8344, 0.9554], ["H", "2i", 0.5039, 0.6203, 0.9249], ["Br", "2i", 0.0951, 0.5159, 0.6829]], "relaxed_in": "r²SCAN+rVV10", "starting_structure": "a measured one from the Crystallography Open Database"}, "ground_state": {"method": "r²SCAN+rVV10", "program": "dft", "energy_above_hull_meV_per_atom": 65, "band_gap_eV": 4.23, "magnetic_order": "none"}, "notes_on_the_results": {"notes": ["The gap with spin–orbit coupling is HSE06's, less the 0.01 eV that the coupling takes from the gap in r²SCAN on this structure.", "The remaining notes are on the crystal's structure and ground state.", "Its volume ends 5% smaller than in the measured structure from which it began. The calculation leaves out thermal and zero-point expansion."]}, "run_times": {"this_property": ["HSE06 single point with band energies (48 atoms, 18 k-points, bands at 6 k-points): 17 s on 16 vCPUs (AMD EPYC).", "r²SCAN single point, 2 runs (48 atoms): 4 s (36 k-points) and 13 s (120 k-points) on 16 vCPUs (AMD EPYC).", "r²SCAN single point with band energies, 3 runs (48 atoms, 36 k-points): from 8 s (bands at 54 k-points) to 13 s (bands at 117 k-points) on 16 vCPUs (AMD EPYC), summing to 30 s.", "r²SCAN+SOC single point with band energies (48 atoms, 36 k-points, with a search for the band edges over many further k-points): 21 s on 16 vCPUs (AMD EPYC).", "Together these used 23 vCPU-minutes.", "Of these, the runs added for a study of the band edges with spin–orbit coupling (methods run: r²SCAN, r²SCAN+SOC) used 18 vCPU-minutes.", "A calculation may also rest on runs that weren't added for it."]}}